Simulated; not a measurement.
{"formula": "LaTaON2", "space_group": "Fmmm", "property": "a calculation that gave no result", "of": {"calculation": "band gap's change with temperature"}, "method": {"name": "the non-adiabatic theory of Allen, Heine and Cardona, with r²SCAN's electrons and harmonic phonons from displaced atoms in a supercell", "program": "VASP 6.6.1, and our DFT code for the ground state and the response to a field"}, "structure": {"cell": {"a": 7.911, "b": 8.031, "c": 8.268}, "sites": [["La", "8i", 0, 0, 0.2459], ["Ta", "8e", 0.25, 0.25, 0], ["O", "8h", 0, 0.3103, 0], ["N", "8f", 0.25, 0.25, 0.25], ["N", "8g", 0.1901, 0, 0]], "relaxed_in": "r²SCAN", "starting_structure": "a calculated one from the Materials Project"}, "ground_state": {"method": "r²SCAN", "program": "our DFT code", "energy_above_hull_meV_per_atom": 50, "magnetic_order": "none"}, "notes_on_the_results": {"notes": ["In VASP's runs for the vibrations, its electrons didn't reach self-consistency within our tolerance and number of steps.", "The remaining notes are on the crystal's structure and ground state.", "The crystal's relaxation began in space group C2/m with 10 atoms in the primitive cell, and ended within 0.03 Å of the higher symmetry of space group Fmmm.", "The crystal lies 50 meV per atom above another structure of this formula, one from OQMD in space group P1.", "At its size, the gap in r²SCAN is typically 20 to 40% too narrow, by our tests, and can be under half the real one."]}, "run_times": {"this_calculation": ["Our DFT code, r²SCAN single point (10 atoms, 192 k-points): 10 s on 4 vCPUs (AMD EPYC).", "Our DFT code, r²SCAN DFPT permittivity and Born charges with their ground state (10 atoms, 192 k-points, 9×9×9 k-mesh for the density and further k-points of its own for the field's response): 1.8 min on 16 vCPUs (AMD EPYC).", "The learned potential PET-MAD, relaxation, and quasi-harmonic phonons in supercells (10-atom unit cell): 2.9 min on 4 vCPUs (AMD EPYC).", "The learned potential PET-OMat, relaxation, and quasi-harmonic phonons in supercells (10-atom unit cell): 1.8 min on 4 vCPUs (AMD EPYC)."]}}